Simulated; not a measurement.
{"formula": "CaAgSn", "space_group": "P-6m2", "property": "Mössbauer parameters", "of": {"nucleus": "119Sn"}, "method": {"name": "r²SCAN", "program": "dft", "known_error": "In our tests its isomer shifts missed 27 measured ones by 0.12 mm/s on average, and its splittings were typically a quarter off, and too large for tin(II)."}, "notes": ["The parameters are for atoms at rest. Velocities are for the γ ray of 23.87 keV. The splitting has the sign of eQVzz, for the excited level's tabulated quadrupole moment Q of −132 mb (Stone, IAEA, INDC(NDS)-0833, 2021). A site's number counts its element's sites in the structure's order.", "The isomer shift is against CaSnO₃ or SnO₂, from the density at the nucleus by a straight line that is fitted to the measured shifts of 27 sites. How well it ranks similar crystals hasn't been tested.", "Spin–orbit coupling is left out, which can move the gradients at and beside Sn. In our tests it moved some heavy elements' by next to nothing, and Bi's in Bi₂Se₃ by over half."], "values": {"sites": {"Sn1": {"isomer_shift_mm_per_s": 1.81, "quadrupole_splitting_mm_per_s": -0.27, "Vzz_1e21_V_per_m2": 3.21, "asymmetry": 0, "Vzz_axis": "along c"}, "Sn2": {"isomer_shift_mm_per_s": 1.9, "quadrupole_splitting_mm_per_s": -1.39, "Vzz_1e21_V_per_m2": 16.7, "asymmetry": 0, "Vzz_axis": "along c"}}, "mean_isomer_shift_mm_per_s": 1.87}, "structure": {"cell": {"a": 4.809, "c": 11.035}, "sites": [["Ca", "1a", 0, 0, 0], ["Ca", "2g", 0, 0, 0.3317], ["Ag", "1d", "1/3", "2/3", 0.5], ["Ag", "2i", "2/3", "1/3", 0.1889], ["Sn", "1f", "2/3", "1/3", 0.5], ["Sn", "2h", "1/3", "2/3", 0.1436]], "relaxed_in": "r²SCAN", "starting_structure": "a calculated one, made by putting other elements into a structure from the Materials Project or the Crystallography Open Database and relaxing it with the learned potential PET-OMat"}, "ground_state": {"method": "r²SCAN", "program": "dft", "energy_above_hull_meV_per_atom": 0, "magnetic_order": "none"}, "notes_on_the_results": {"notes": ["By Löwdin's projections, Sn1's valence shell holds 1.49 s and 3.57 p electrons, of which the p orbital along the axis of Vzz holds 1.23 electrons, and the two across it 1.17 each on average; Sn2's valence shell holds 1.47 s and 3.32 p electrons, of which the p orbital along the axis of Vzz holds 0.92 electrons, and the two across it 1.20 each on average. These counts move charge from anions to cations, so they compare only between sites with like neighbours, and to about 0.03 electron. In our tests such counts followed large changes of a gradient, but not always those of about 10%. In a few test crystals an s electron was worth about +3.6 mm/s of shift, and a p electron −0.4."]}, "run_times": {"this_property": ["r²SCAN single point with electric field gradients (9 atoms, 2,312 k-points): 22 s on 16 vCPUs (AMD EPYC).", "r²SCAN single point with electric field gradients (9 atoms, 1,014 k-points): 40 s on 4 vCPUs (AMD EPYC).", "r²SCAN single point (9 atoms, 500 k-points): 29 s on 4 vCPUs (AMD EPYC).", "Together these used 10 vCPU-minutes."]}}